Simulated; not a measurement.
{"formula": "La4CeTh3N8", "space_group": "R-3m", "property": "magnetic ground state among collinear orders", "method": {"name": "r²SCAN", "program": "dft", "known_error": "On compounds of Ce, Yb and the actinides in our tests, it told rightly whether a magnet has a net moment or is an antiferromagnet in 29 of 41, and gave moments to 30 of 43 that have no magnetic order. Its competing phases and elements may have used any of our builds. Put on one zero, their energies agreed within 0.13 meV per atom in nine of ten, but about one magnetic run in fifty ended in another state."}, "notes": ["The moments are spins alone, and a site's is that within a sphere whose radius is about 0.4 of its atom's shortest bond.", "The values with spin–orbit coupling rest on a further run, with no atom moved and the spins started along c. All the others leave it out. A small change in Ce's spin doesn't show that the coupling matters little.", "r²SCAN leaves the 4f electron of trivalent Ce at the Fermi level, which can make an insulator a metal. A partly filled 4f shell has several states in r²SCAN, and a calculation can end in one that is up to 0.1 eV per atom above the lowest.", "r²SCAN can give a metal moments that are too large, or that the real one lacks, and can choose the wrong order.", "The moment on Ce is the spin alone, without the orbital moment, which opposes the spin and is usually larger."], "caution": "Some of these results are doubtful; see the notes after them.", "values": {"magnetic_order": "antiferromagnetic", "kind_of_order_is_decided_in_this_method": true, "net_moment_μB_per_formula_unit": 0.0, "site_moments_μB": {"Ce": [0.67, -0.67]}, "with_spin_orbit": {"sizes_of_spin_moments_μB": {"Ce": 0.68}}, "without_it_on_the_same_k_points": {"sizes_of_spin_moments_μB": {"Ce": 0.7}}, "list_of_orders": [{"order": "the ground state's order (spins opposed in none of the Ce–Ce pairs at 7.38 Å and all at 7.40 Å)", "energy_meV_per_magnetic_atom": -6.4}, {"order": "spins opposed in 2/3 of the Ce–Ce pairs at 7.38 Å and 2/3 at 7.40 Å", "energy_meV_per_magnetic_atom": -5.4}, {"order": "spins opposed in 2/3 of the Ce–Ce pairs at 7.38 Å and 1/3 at 7.40 Å", "energy_meV_per_magnetic_atom": -0.3}, {"order": "parallel spins", "energy_meV_per_magnetic_atom": 0}]}, "structure": {"cell": {"a": 7.379, "c": 18.148}, "sites": [["La", "3a", 0, 0, 0], ["La", "9e", 0.5, 0, 0], ["Ce", "3b", 0, 0, 0.5], ["Th", "9d", 0.5, 0, 0.5], ["N", "6c", 0, 0, 0.2423], ["N", "18h", 0.1644, 0.8356, 0.0903]], "relaxed_in": "r²SCAN", "starting_structure": "a calculated one from the Alexandria database"}, "ground_state": {"method": "r²SCAN", "program": "dft", "energy_above_hull_meV_per_atom": 0}, "notes_on_the_results": {"notes": ["By their coarse meshes of k-points, the list's energies can be several meV off.", "Spins are parallel out to 7.38 Å, and opposed in all of the Ce–Ce pairs at 7.40 Å and in all at 10.45 Å. The spins form alternating (001) layers, 6.0 Å apart. With its spins parallel, the net moment is 0.91 μB per formula unit, which counts the spin outside the spheres too.", "This is the lowest state found from seven collinear starts. The list's distances and energies, per Ce, are from rougher runs with fewer k-points, on the structure relaxed from parallel spins. With the full k-points, and relaxed only where that promised a gain, this state lies 7.9 meV per Ce below parallel spins. Relaxing this order promised next to no gain, so its structure is the one to which the parallel start relaxed. The list leaves out the state without moments, which lies at +94."]}}